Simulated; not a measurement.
{"formula": "In2S3", "space_group": "R-3c", "property": "surface energy and band edges", "of": {"face": "(1 0 -1 1)", "termination": "S, with In at 0.52 Å beneath it as cut"}, "method": {"name": "r²SCAN on a slab, with HSE06 for the band edges that are marked so", "program": "dft", "known_error": "In our tests on ten faces, ionisation energies were on average 0.4 eV off in HSE06 and 0.8 in r²SCAN, and up to 1.1 and 1.7 too low (MgO), and seven faces' affinities 0.3 and 0.4 eV off on average, and up to 0.9 and 1.2; the surface energy is untested."}, "notes": ["The band edges are the crystal's own, and leave out the face's states in the gap.", "The cut breaks 14.6 In–S (2.57 to 2.71 Å) bonds per nm², for the two new faces together.", "The slab is bare and stoichiometric. A learned potential (PET-OMat) chose its cut and starting positions, from which r²SCAN relaxed it, with its middle held. A reconstruction may have been missed.", "The remaining notes are on the crystal's structure and ground state.", "The measured crystal that matches it was made under high pressure, and may be only metastable at normal pressure.", "A real form can lie above another if it is made at high pressure or temperature. DFT can also misrank two forms, as r²SCAN puts rutile above anatase, and hcp Co above bcc."], "structure": {"cell": {"a": 6.601, "c": 17.728}, "sites": [["In", "12c", 0, 0, 0.1455], ["S", "18e", 0.2995, 0, 0.25]], "relaxed_in": "r²SCAN", "starting_structure": "a measured one from the Crystallography Open Database", "slab": {"atoms": 40, "thickness_A": 21.8, "surface_cell": {"a": 6.6, "b": 7.03, "gamma": 118.0}}}, "values": {"surface_energy_J_per_m2": 0.5, "ionisation_energy_eV": 6.86, "electron_affinity_eV": 5.85, "ionisation_energy_hse06_eV": 7.21, "electron_affinity_hse06_eV": 5.81, "gap_at_face_eV": 0.67, "filled_surface_states_above_valence_top_eV": 0.34, "tensile_surface_stress_averaged_over_directions_N_per_m": 1.3, "outer_atoms_move_out_from_slab_middle_A": {"S": 0.14}}, "ground_state": {"method": "r²SCAN", "program": "dft", "energy_above_hull_meV_per_atom": 21, "magnetic_order": "none"}, "notes_on_the_results": {"notes": ["The remaining notes are on the crystal's structure and ground state.", "The crystal lies 21 meV per atom above another structure of this formula, a measured one (COD 4000813) in space group I4_1/amd.", "At its size, the gap in r²SCAN is typically 20 to 40% too narrow, by our tests, and can be under half the real one."]}, "run_times": {"this_property": ["The learned potential PET-OMat, first guess at the structure, which DFT may not use (10 atoms): 8 s on 4 vCPUs (Intel Xeon).", "The learned potential PET-OMat, screening and relaxations of candidate slabs, 3 runs (at most 128 atoms): from 57 s (1 face) to 6.8 min (13 faces) on 16 vCPUs (AMD EPYC), summing to 8.8 min.", "r²SCAN relaxation in a fixed cell, 6 runs (9 k-points, cell with vacuum): from 40 s (40 atoms, 4 steps) to 2.3 min (40 atoms, 7 steps) on 16 vCPUs (AMD EPYC), summing to 7.0 min.", "r²SCAN single point, 8 runs: from 7 s (10 atoms, 80 k-points) to 42 s (30 atoms, 12 k-points, cell with vacuum) on 4 vCPUs (AMD EPYC), summing to 2.5 min.", "r²SCAN single point, 5 runs (cell with vacuum): from 12 s (30 atoms, 9 k-points) to 38 s (40 atoms, 20 k-points) on 16 vCPUs (AMD EPYC), summing to 1.9 min.", "r²SCAN single point with band energies, 3 runs (cell with vacuum): from 28 s (40 atoms, 16 k-points, bands at 8 k-points) to 70 s (50 atoms, 12 k-points, bands at 16 k-points) on 16 vCPUs (AMD EPYC), summing to 2.6 min.", "r²SCAN single point with band energies, 2 runs (10 atoms, bands at 1 k-point): 6 s (50 k-points) and 7 s (4×4×4 k-mesh) on 4 vCPUs (AMD EPYC).", "HSE06 single point with band energies (10 atoms, 4×4×4 k-mesh, bands at 2 k-points): 41 s on 16 vCPUs (AMD EPYC).", "HSE06 single point, 3 runs (30 atoms, cell with vacuum): from 1.8 min (4 k-points) to 10 min (9 k-points) on 16 vCPUs (AMD EPYC), summing to 16 min.", "Together these used 10 vCPU-hours.", "These runs were for 3 cuts of its faces together."]}}